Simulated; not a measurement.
{"formula": "Li7VAs4", "space_group": "C2/c", "property": "relaxed structure and formation energy", "method": {"name": "r²SCAN", "program": "dft", "known_error": "On compounds other than oxides and halides in our tests, it missed measured formation enthalpies by 0.06 eV per atom and volumes by 1.6% on average. Its competing phases and elements may have used any of our builds. Put on one zero, their energies agreed within 0.13 meV per atom in nine of ten, but about one magnetic run in fifty ended in another state."}, "notes": ["A learned potential took the relaxation's first steps, and DFT finished it. No distortion of lower symmetry was looked for, except any that an order of spins or orbitals brings, so the crystal may be unstable against one.", "The hull is built from a list of measured and predicted phases of these elements, in the same method. Most of those were relaxed by a learned potential and then loosely by DFT, which in a few left the potential's cell as it was.", "In our tests the cohesive energies of 22 transition metals missed by 0.4 eV per atom on average, and a compound carries its elements' errors in proportion.", "A label such as Li1 counts that element's sites, in the structure's order.", "The formation energy is relative to bcc Li, bcc V and black As (not its usual form).", "Our list of phases has no other structure of this formula, so none was compared.", "The relaxed crystal is itself among the listed phases, one from the Materials Project.", "The gap in r²SCAN is typically 20 to 30% too narrow, by our tests."], "values": {"formation_energy_eV_per_atom": -0.774, "energy_above_hull_meV_per_atom": 0, "cohesive_energy_eV_per_atom": 3.04, "band_gap_eV": 1.15, "gap_is_direct": false, "least_direct_gap_eV": 1.26, "density_g_per_cm3": 3.1, "volume_Å3_per_atom": 17.83, "magnetic_order": "none", "dimensions_of_bonding": 3, "is_polar": false, "nearest_neighbours_Å": {"V–As": 2.36, "Li–As": 2.53}, "neighbours": {"Li1": "4 As at 2.57 Å, 4 Li (2 at 2.89 and 2 at 2.97 Å) and 2 V at 3.01 and 3.02 Å [LiAs₄ tetrahedron, angles 98 to 116°]", "Li2 and Li3": "4 As at 2.53 to 2.71 Å [LiAs₄ tetrahedron, angles 97 to 117°]", "Li4": "4 As at 2.64 to 2.73 Å [LiAs₄ tetrahedron]", "V": "4 As (2 at 2.36 and 2 at 2.37 Å) and 6 Li at 3.01 to 3.09 Å [VAs₄ tetrahedron]", "As1 and As2": "1 V at 2.36 to 2.37 Å and 7 Li at 2.53 to 2.73 Å [AsVLi₇ cube]"}, "shortest_distances_of_other_pairs_Å": {"Li–Li": 2.85}, "lowest_mixture_of_other_formulas": [{"formula": "Li3As", "space_group": "P6_3/mmc", "share_of_atoms": 0.667, "formation_energy_eV_per_atom": -0.823, "structure_is_from": "the Materials Project"}, {"formula": "LiAs", "space_group": "P2_1/c", "share_of_atoms": 0.167, "formation_energy_eV_per_atom": -0.572, "structure_is_from": "the Materials Project"}, {"formula": "VAs", "space_group": "Cmcm", "share_of_atoms": 0.167, "formation_energy_eV_per_atom": -0.658, "structure_is_from": "the Materials Project"}], "energy_above_that_mixture_meV_per_atom": -21}, "structure": {"cell": {"a": 13.306, "b": 6.031, "c": 11.94, "beta": 116.71}, "sites": [["Li", "4e", 0, 0.2387, 0.25], ["Li", "8f", 0.0009, 0.2503, 0.0083], ["Li", "8f", 0.2404, 0.2272, 0.1212], ["Li", "8f", 0.2502, 0.2738, 0.6241], ["V", "4e", 0, 0.7391, 0.25], ["As", "8f", 0.1171, 0.0392, 0.6941], ["As", "8f", 0.1163, 0.4828, 0.923]], "relaxed_in": "r²SCAN", "before_relaxation": {"source": "a calculated one from the Materials Project", "space_group": "C2/c", "cell": {"a": 13.279, "b": 6.026, "c": 11.925, "beta": 116.66}, "sites": [["Li", "4e", 0, 0.2388, 0.25], ["Li", "8f", 0.0006, 0.2499, 0.0074], ["Li", "8f", 0.2402, 0.2286, 0.1211], ["Li", "8f", 0.2499, 0.2737, 0.6245], ["V", "4e", 0, 0.7387, 0.25], ["As", "8f", 0.1172, 0.0387, 0.694], ["As", "8f", 0.1166, 0.4835, 0.9232]]}}, "notes_on_the_results": {"notes": ["Through its 4 As, Li1 shares edges with 4 Li and 2 V, and corners with 16 Li (Li–As–Li 103 to 174°). Through their 4 As, Li2 and Li3 each share edges with 5 Li and 1 V, and corners with 14 Li (Li–As–Li 101 to 174°) and 2 V. Through its 4 As, Li4 shares edges with 6 Li, and corners with 12 Li (Li–As–Li 102 to 171°) and 4 V. Through its 4 As, V shares edges with 6 Li, and corners with 16 Li.", "No moments survive from a start with parallel spins.", "The band gap is indirect, from the zone-boundary point k = (0.5, 0.5, −0.5) to a point near k = (1, 0.08, 0). The least direct gap lies at a point near k = (0.59, 0, −0.03). Here k is in the reciprocal axes of the conventional cell."]}, "run_times": {"relaxation_and_ground_state": ["The learned potential PET-OMat, first guess at the structure, which DFT may not use (24 atoms): 14 s on 4 vCPUs (AMD EPYC).", "r²SCAN single point (24 atoms, 24 k-points, spin-polarised): 29 s on 4 vCPUs (Intel Xeon).", "r²SCAN single point (24 atoms, 100 k-points): 8 s on 16 vCPUs (Intel Xeon).", "r²SCAN relaxation (24 atoms, 24 k-points, 5 steps): 13 s on 16 vCPUs (Intel Xeon).", "r²SCAN single point with band energies, 3 runs (24 atoms, 24 k-points): from 7 s (bands at 40 k-points) to 14 s (bands at 34 k-points) on 16 vCPUs, summing to 30 s.", "Together these used 16 vCPU-minutes."]}}